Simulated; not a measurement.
{"formula": "SrAu3Ga", "space_group": "P6_3/mmc", "property": "plasma frequency and Fermi velocity", "method": {"name": "r²SCAN", "program": "The DFT code and BoltzTraP2 26.3.1", "known_error": "In our tests on 28 metals, its plasma frequencies missed the measured ones by 13% in the median and were mostly too high, most of all in the magnets Fe and FeSn, at 1.7 and 2.6 times the measured."}, "notes": ["BoltzTraP2 interpolated the bands from 216 irreducible k-points. The sums over the Fermi surface are at 300 K, without spin–orbit coupling. The plasma frequency is Drude's, unscreened. All electrons are taken to have one mean free path λ, which isn't calculated. Correlations that make electrons heavier are left out."], "caution": "The crystal's structure or ground state is in some doubt; see the notes after the results.", "structure": {"cell": {"a": 6.611, "c": 5.815}, "sites": [["Sr", "2c", "1/3", "2/3", 0.25], ["Au", "6h", 0.8078, 0.6156, 0.25], ["Ga", "2a", 0, 0, 0]], "relaxed_in": "r²SCAN", "starting_structure": "a calculated one from the Alexandria database"}, "values": {"plasma_frequency_eV": 4.64, "rms_fermi_velocity_1e5_m_per_s": 7.55, "resistivity_times_mean_free_path_1e-16_ohm_m2": 19.3, "lowest_plasma_frequency_eV": 4.59, "highest_plasma_frequency_eV": 4.75, "resistivity_times_mean_free_path_along_best_axis_1e-16_ohm_m2": 16.9, "resistivity_times_mean_free_path_along_worst_axis_1e-16_ohm_m2": 20.8}, "ground_state": {"method": "r²SCAN", "program": "dft", "energy_above_hull_meV_per_atom": 33, "magnetic_order": "none"}, "notes_on_the_results": {"notes": ["The plasma frequency is 4.59 eV in the ab plane and 4.75 along c, with a root mean square of 4.64. On their own k-mesh, these sums have 0.32 states per eV and atom at the Fermi level.", "The resistivity times λ is 20.8 × 10⁻¹⁶ Ω m² in the ab plane and 16.9 along c, with a harmonic mean of 19.3.", "The remaining notes are on the crystal's structure and ground state.", "Another structure of this formula, one from Alexandria in space group I4mm, lies 10 meV per atom below the crystal."]}, "run_times": {"this_property": ["r²SCAN single point with band energies (10 atoms, 252 k-points, bands at 40 k-points): 27 s on 4 vCPUs (Intel Xeon).", "r²SCAN single point with band energies, 4 runs (10 atoms, 252 k-points): from 16 s (bands at 98 k-points) to 34 s (bands at 320 k-points) on 16 vCPUs (Intel Xeon), summing to 1.7 min.", "BoltzTraP2, band interpolation and Boltzmann transport, 3 runs (10 atoms, 6 bands): from 9 s (40 irreducible k-points) to 12 s (216 irreducible k-points) on 4 vCPUs (AMD EPYC), summing to 30 s.", "Together these used 31 vCPU-minutes."]}}